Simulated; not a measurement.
{"formula": "C17H15CdNO6", "space_group": "C2/c", "property": "point defect", "of": {"defect": "N vacancy"}, "method": {"name": "r²SCAN+rVV10 supercell at one k-point, searched from several starting structures in PBEsol, corrected for its size, and set against HSE06's band edges", "program": "VASP 6.6.1, with our DFT code for the band edges and the permittivity, and pydefect 0.10.1 for the correction", "known_error": "Seven anion vacancies' levels were 0.6 eV from measured ones on average; formation energies were 0.5 eV off for Schottky and Frenkel pairs, nearly all in halides, and a like calculation of neutral oxygen vacancies was 0.8 eV off."}, "notes": ["Charges from +3 to −1 were calculated, in a supercell of 160 atoms whose images lie 10.1 Å apart. There, at one mean-value k-point, away from Γ, VASP relaxed 14 defect structures with PBEsol, and then, with r²SCAN+rVV10, the best at each charge that the defect held. A relaxation stops, often at its first step in the second functional, once it is predicted to gain under 4 meV more in the first or 8 meV in the second, and that gain is counted. One that runs out of steps may have up to 50 meV left. The size correction (after Kumagai and Oba) uses a static permittivity of 3.2 to 4.3 by axis.", "The remaining notes are on the crystal's structure and ground state.", "The gap in r²SCAN+rVV10 is typically 20 to 30% too narrow, by our tests."], "caution": "Some of these results are doubtful; see the notes after them.", "structure": {"cell": {"a": 10.053, "b": 20.693, "c": 7.569, "beta": 107.81}, "sites": [["N", "4e", 0, 0.2457, 0.25], ["H", "4e", 0, 0.8518, 0.25], ["H", "8f", 0.0226, 0.256, 0.5958], ["H", "8f", 0.0243, 0.453, 0.5953], ["H", "8f", 0.1355, 0.4135, 0.9135], ["H", "8f", 0.1364, 0.2963, 0.9134], ["H", "8f", 0.2048, 0.0295, 0.2151], ["H", "8f", 0.2142, 0.2413, 0.3188], ["H", "8f", 0.2253, 0.1223, 0.3326], ["Cd", "4e", 0, 0.3556, 0.25], ["C", "4e", 0, 0.0396, 0.25], ["C", "4e", 0, 0.1105, 0.25], ["C", "4e", 0, 0.9041, 0.25], ["C", "8f", 0.0213, 0.4118, 0.8545], ["C", "8f", 0.0222, 0.2976, 0.8542], ["C", "8f", 0.1146, 0.0051, 0.2326], ["C", "8f", 0.1157, 0.0621, 0.7342], ["C", "8f", 0.12, 0.2124, 0.2893], ["C", "8f", 0.1244, 0.1458, 0.2925], ["C", "8f", 0.2428, 0.0969, 0.7223], ["O", "8f", 0.0298, 0.3545, 0.5799], ["O", "8f", 0.1619, 0.4363, 0.3128], ["O", "8f", 0.2464, 0.3433, 0.2469]], "relaxed_in": "r²SCAN+rVV10", "starting_structure": "a measured one from the Crystallography Open Database"}, "values": {"stable_charges": null, "transition_levels": null, "formation_energy_with_fermi_level_at_valence_band_top_eV": null, "formation_energy_with_fermi_level_in_mid_gap_eV": null}, "ground_state": {"method": "r²SCAN+rVV10", "program": "our DFT code", "energy_above_hull_meV_per_atom": 193, "magnetic_order": "none"}, "notes_on_the_results": {"notes": ["The band edges are HSE06's, by our DFT code, 4.3 eV apart. Aligned by the mean electrostatic potential, HSE06's valence-band top lies 0.53 eV below r²SCAN+rVV10's, and its conduction-band bottom 0.39 eV above r²SCAN+rVV10's, whose gap is 3.35 eV with the supercell's settings. Unless it is said below, a deep level stays put while those edges move, so its depth changes by that edge's shift.", "The defect's levels aren't settled, since at a charge of +1 a run didn't finish or didn't settle.", "The study goes on without counting those runs of the defect, so none of the numbers below is settled. As the Fermi level rises through the gap, the defect's charge goes from 0 to −1. (0/−1) lies 3.07 eV above the valence-band top and 1.21 eV below the conduction-band bottom. But one of the defect's orbitals is on the border between those that move with their band edge and those that don't, which leaves its donor level (between 3.61 and 4.27 eV below the conduction-band bottom) unsettled.", "At a charge of 0, with one unpaired electron and 46% of the atoms' spin on three C, its 2 nearest C (at first 1.34 Å away) move about 0.45 Å inwards, and two C have formed a bond of 1.48 Å. At a charge of −1, its 2 nearest C (at first 1.34 Å away) move about 0.5 Å inwards, and two C have formed a bond of 1.43 Å.", "Formation energy, not settled: 1.81 eV with the Fermi level in mid-gap (1.81 eV at the valence-band top and 0.60 eV at the conduction-band bottom), with a chemical potential, counted from the element at 0 K, of −0.56 eV for N, in equilibrium with elemental C, solid CH₄ from the Materials Project, solid H₂O from the Materials Project and solid NH₃·H₂O. By these energies the crystal can't form from H₂, N₂ and O₂ at 1000 K and 1 bar (−0.71 eV for H, −1.03 eV for N and −1.10 eV for O), so, of the growths that its competing phases allow, the one that needs the least of those gases is taken, whether or not it is the best. These energies put the crystal 193 meV per atom above its competing phases of other formulas, so it is taken as level with them, which narrows the chemical potentials' range or fixes them.", "At a charge of −1 the defect can capture a hole from the valence-band top, which frees 3.07 eV. Its luminescence isn't settled, since its levels aren't, so these numbers are only for information. The atoms then move, by 2.3 amu^½ Å in mass-weighted distance, and give 0.35 eV to phonons, so the emission peaks at 2.72 eV. Of that relaxation, 0.12 eV is the correction for the cell's size, mostly for the ions' polarisation beyond it. The motion and its forces are only those within the cell. By the forces that set off that motion, the phonons' mean energy is 116 meV, and so the Huang–Rhys factor is 3.0. That makes the band 0.47 eV wide at half its height in the cold, and 0.48 eV at 300 K. The two states' parabolas cross 5.3 eV up, which is the classical barrier to capture without light. Any error in HSE06's gap passes into these energies.", "At a charge of +1 at least one starting structure didn't settle, or rearranged the whole cell, and is left out."]}, "run_times": {"this_property": ["Our DFT code, r²SCAN single point, 2 runs (80 atoms): 12 s (20 k-points) and 19 s (60 k-points) on 16 vCPUs (AMD EPYC).", "Our DFT code, r²SCAN single point with band energies, 4 runs (80 atoms): from 16 s (24 k-points, bands at 4 k-points) to 34 s (20 k-points, bands at 46 k-points) on 16 vCPUs, summing to 98 s.", "Our DFT code, HSE06 single point with band energies (80 atoms, 9 k-points, bands at 2 k-points): 3.3 min on 32 vCPUs (Intel Xeon).", "Our DFT code, r²SCAN DFPT Γ-point phonons, permittivity and Born charges with their ground state (80 atoms, 20 k-points, further k-points of its own for the field's response): 5.7 min on 16 vCPUs (Intel Xeon).", "pydefect, finite-size charge corrections, 12 runs: 2 to 4 s each on 4 vCPUs (AMD EPYC), summing to 30 s.", "Its runs, timed or not, include those on the perfect crystal, and any on an element, but not those behind its hull of competing phases."]}}